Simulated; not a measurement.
{"formula": "CaCuAsO4", "space_group": "Imma", "property": "spin–orbit splittings at the band edges", "method": {"name": "r²SCAN with spin–orbit coupling", "program": "dft", "known_error": "In our tests on 11 semiconductors with no atom heavier than tellurium, r²SCAN's split-off energies were typically 5% under the measured ones (in Carrier and Wei, arXiv:cond-mat/0403409), while its gaps are usually too narrow, and its spin splittings have had only one test against measurement (Sakano et al., arXiv:1205.3005)."}, "notes": ["The bands, and so the gap, were made self-consistent with spin–orbit coupling, with no atom moved.", "The crystal has an inversion, which with time reversal keeps every level twofold, so no band's spins are split.", "The remaining notes are on the crystal's structure and ground state.", "r²SCAN binds monovalent Cu in oxides too weakly against divalent Cu and the metal, by about 0.1 eV for each Cu atom in our test against measurement. So it makes Cu₂O unstable against CuO and Cu, though the real one is stable.", "r²SCAN puts Cu's and Ag's filled d levels too high, so such a compound's gap is typically 0.8 to 1.5 eV too narrow, and can close."], "structure": {"cell": {"a": 5.829, "b": 7.667, "c": 8.002}, "sites": [["Ca", "4a", 0, 0, 0], ["Cu", "4c", 0.25, 0.25, 0.25], ["As", "4e", 0, 0.25, 0.6052], ["O", "8h", 0, 0.0644, 0.713], ["O", "8i", 0.2453, 0.25, 0.4807]], "relaxed_in": "r²SCAN", "starting_structure": "a calculated one from the Alexandria database"}, "values": {"r²SCAN_gap_without_the_coupling_eV": 1.81, "r²SCAN_gap_with_the_coupling_eV": 1.81, "valence_top_at": "Γ", "conduction_bottom_at": "Γ", "valence_spin_splitting_meV": 0, "valence_spin_splitting_coefficient_α_eV_Å": 0, "conduction_spin_splitting_meV": 0, "conduction_spin_splitting_coefficient_α_eV_Å": 0}, "ground_state": {"method": "r²SCAN", "program": "dft", "energy_above_hull_meV_per_atom": 87, "magnetic_order": "none"}, "notes_on_the_results": {"notes": ["Without the coupling, neither edge is a threefold level that lies clear of the other bands, so no split-off energy is given."]}, "run_times": {"this_property": ["r²SCAN+SOC single point with band energies (14 atoms, 45 k-points, with a search for the band edges over many further k-points): 15 s on 16 vCPUs (AMD EPYC)."]}}